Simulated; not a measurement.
{"formula": "NbCo2", "space_group": "Fd-3m", "property": "relaxed structure and ground state", "method": {"name": "optB88-vdW", "program": "VASP 6.6.1", "in_general": "The crystal is relaxed with density functional theory in VASP, a plane-wave PAW code, using optB88-vdW, a nonlocal van der Waals functional, with spin. DFT starts from a learned potential's guess (PET-MAD or PET-OMat) where that lies near the starting structure, and from the starting structure too where the guess goes far. A few collinear magnetic orders are tried wherever a moment survives, and the relaxation keeps the starting symmetry unless such an order lowers it. All this is at 0 K, for perfectly ordered crystals, without zero-point energy, spin–orbit coupling or a Hubbard U. VASP gives the energies, forces and stresses, and our own optimiser moves the atoms and the cell, with the stress corrected for the finite cutoff."}, "structure": {"origin_choice": 2, "cell": {"a": 6.717}, "sites": [["Nb", "8a", 0.125, 0.125, 0.125], ["Co", "16d", 0.5, 0.5, 0.5]], "relaxed_in": "optB88-vdW", "starting_structure": "a measured one from the Crystallography Open Database", "before_relaxation": {"space_group": "Fd-3m", "origin_choice": 2, "cell": {"a": 6.774}, "sites": [["Nb", "8a", 0.125, 0.125, 0.125], ["Co", "16d", 0.5, 0.5, 0.5]]}}, "values": {"volume_Å3_per_atom": 12.63, "density_g_per_cm3": 9.24, "formation_energy_eV_per_atom": -0.167, "band_gap_eV": 0.0, "magnetic_order": "none"}, "measured": ["Measured at an unlisted temperature: a = 6.774 Å (Pargeter and Hume-Rothery, Journal of the Less-Common Metals 12, 366, 1967; COD 1525052). The relaxed volume is 2.5% smaller."], "notes_on_the_results": {"notes": ["Relaxed NbCo₂: space group Fd-3m, 6 atoms in the primitive cell, 12.63 Å³ per atom, 9.24 g/cm³", "Neighbours: Nb has 12 Co at 2.78 Å and 4 Nb at 2.91 Å. Co has 6 Co at 2.37 Å and 6 Nb at 2.78 Å [icosahedron].", "Formation energy: −0.167 eV per atom, from bcc Nb (space group Im-3m) and ferromagnetic hcp Co (space group P6_3/mmc).", "Magnetism: no moments. No lower state came from starting with parallel or opposed spins. The first, coarse run had moments, which died in the relaxation.", "Band gap (optB88-vdW): none, so it is a metal. The density of states at the Fermi level, averaged over about 0.1 eV, is 1.57 per eV per atom."]}, "run_times": {"this_calculation": ["VASP, optB88-vdW single point, 12 runs: from 37 s (6 atoms, 7×7×7 k-mesh, light settings) to 10 min (12 atoms, 256 k-points, spin-polarised, light settings) on 16 vCPUs, summing to 32 min.", "The learned potential PET-OMat, finite-difference Hessian to precondition DFT's relaxation, 2 runs (6 atoms): 8 to 9 s each on 4 vCPUs (AMD EPYC).", "VASP, optB88-vdW relaxation, 2 runs (6 atoms, 7×7×7 k-mesh, spin-polarised): 5.6 min (4 steps) and 7.3 min (3 steps) on 16 vCPUs (AMD EPYC).", "VASP, optB88-vdW single point with band energies (6 atoms, 9×9×9 k-mesh, bands at 68 k-points): 1.7 min on 16 vCPUs (AMD EPYC).", "Together these used 12 vCPU-hours."]}}